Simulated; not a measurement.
{"formula": "Na2BO2(OH)", "space_group": "Pnma", "property": "quasiparticle band gap", "method": {"name": "G₀W₀ from r²SCAN, without phonons or spin–orbit coupling", "program": "dft", "known_error": "In our tests on 11 crystals to which it gave over 7 eV, G₀W₀ from r²SCAN missed the measured band gap by 0.45 eV on average and by up to 0.9, and was too wide in all five oxides and too narrow in three of four fluorides."}, "notes": ["Excitons absorb light below this gap: by some tens of meV in a covalent semiconductor, by up to several tenths of an eV in an oxide, and by 1 to 4 eV where molecular ions or separate groups, such as NO₂⁻ or VO₄³⁻, hold them.", "The DFT code gives the quasiparticle levels, and our own scripts extrapolate them in plane waves and k-points and interpolate them onto a denser mesh of k-points.", "Coordinates of k are in the reciprocal axes of the conventional cell."], "caution": "Some of these results are doubtful; see the notes after them.", "structure": {"cell": {"a": 8.583, "b": 3.459, "c": 9.826}, "sites": [["Na", "4c", 0.0704, 0.25, 0.1038], ["Na", "4c", 0.1732, 0.25, 0.4457], ["H", "4c", 0.4018, 0.25, 0.7713], ["B", "4c", 0.1366, 0.25, 0.7403], ["O", "4c", 0.1286, 0.25, 0.8782], ["O", "4c", 0.2698, 0.25, 0.6664], ["O", "4c", 0.4943, 0.25, 0.8373]], "relaxed_in": "r²SCAN", "starting_structure": "a measured one from the Crystallography Open Database"}, "values": {"band_gap_eV": 7.63, "gap_type": "direct, or nearly so", "valence_top_at": "Γ", "conduction_bottom_at": "Γ", "least_direct_gap_eV": 7.63, "numerical_error_eV": 0.11, "quasiparticle_weight_at_valence_top": 0.81, "quasiparticle_weight_at_conduction_bottom": 0.88, "gap_between_the_same_states_in_r²SCAN_eV": 4.6, "gap_between_the_same_states_with_bare_exchange_eV": 14.0}, "ground_state": {"method": "r²SCAN", "program": "dft", "energy_above_hull_meV_per_atom": 0, "band_gap_eV": 4.6, "magnetic_order": "none"}, "notes_on_the_results": {"notes": ["Other k-points, in another valley or along a flat band, lie so near an edge in energy that whether the gap is direct is too close to tell. Taken at face value, the valence band is 0.01 eV lower at a point near k = (0, 0.17, 0) than at Γ.", "On 24 k-points, with the screening and the empty bands cut off at 100 eV, G₀W₀'s gap is an unconverged 6.88 eV. Extrapolating the mesh, from 8 and 24 points, changes that by −0.01 eV. Extrapolating the basis, by runs with harder PAW files and cutoffs of up to 260 eV on a coarser mesh, and by a remainder that is fitted to higher cutoffs in small cells, changes it by +0.75 eV. The numerical error is about ±0.11 eV, mostly from the basis.", "Leaving out phonons usually makes so wide a gap wider than the real one, but G₀W₀ itself can fall short here, and the two errors then partly cancel: against measured gaps with the phonons' narrowing removed, G₀W₀ from r²SCAN was 0.3 eV too narrow in MgO and 0.9 in LiF."]}, "run_times": {"this_property": ["G₀W₀@r²SCAN quasiparticle energies with their ground state, 3 runs (28 atoms): from 31 s (4 k-points, 742 bands, 100 eV screening cutoff) to 64 s (8 k-points, 742 bands, 100 eV screening cutoff) on 4 vCPUs (Intel Xeon), summing to 2.6 min.", "G₀W₀@r²SCAN quasiparticle energies with their ground state, 3 runs (28 atoms): from 30 s (4 k-points, 1,484 bands, 165 eV screening cutoff) to 2.4 min (4 k-points, 2,857 bands, 260 eV screening cutoff) on 16 vCPUs (Intel Xeon), summing to 3.5 min.", "r²SCAN single point with band energies (28 atoms, 32 k-points, bands at 7 k-points): 15 s on 4 vCPUs (Intel Xeon).", "Together these used 68 vCPU-minutes."]}}